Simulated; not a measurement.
{"formula": "FeIr2Al4", "space_group": "R-3m", "property": "optical response and colour of a metal", "method": {"name": "r²SCAN", "program": "dft", "known_error": "In our tests on 21 metals, its reflectance near 633 nm missed the measured one by 4 percentage points in the median, but by 19 to 28 in copper, TiN and AuAl₂, and in an earlier test by 38 in VN."}, "notes": ["The spectrum is that of independent particles, without local fields or spin–orbit coupling. The free electrons' damping isn't calculated, but taken as 0.1 eV. The transitions between bands are smeared by 0.1 eV, and their lifetimes, which would smooth peaks and dips, are left out.", "A reflectance is a flat surface's at normal incidence, and the colour is that of its mirror reflection in daylight. They and ε are means over polarisations. The film is free-standing and has that mean ε, and the sunlight is AM1.5G. The sphere is far smaller than the wavelength, and a value for a range is a mean over photon energy.", "These are the figures of the magnetic order that is given, and can change much with that order. The plasma energy and colour can be far off if the moments are false.", "The lowest plasmon is taken as the first energy at which ε₁ rises through zero with an ε₂ under 2, or under 5 if that zero is sharp. The strongest peak of energy loss can lie far higher. Over 8 eV ε₁ often grazes zero, so the plasmon can be many eV wide, and another zero could have counted. Its energy hasn't been tested against measurement.", "The remaining notes are on the crystal's structure and ground state.", "r²SCAN puts the magnetic metals Cr, Fe and Co too low in energy beside many of their compounds, so one that has been made can seem unstable, most of all where that element is among its competing phases.", "r²SCAN can give a metal moments that are too large, or that the real one lacks, and can choose the wrong order."], "values": {"unscreened_plasma_energy_of_free_electrons_eV": 4.63, "least_unscreened_plasma_energy_over_polarisations_eV": 2.33, "polarisation_of_plasmon_and_onset": "across c", "lowest_plasmon_eV": 20.24, "interband_onset_eV": null, "reflectance_percent": {"450 nm": 43, "550 nm": 55, "633 nm": 62, "650 nm": 62}, "permittivity_at_633_nm": {"ε1": -7.3, "ε2": 17}, "interband_ε2": {"0.5 eV": 43, "0.75 eV": 41, "1 eV": 30, "1.25 eV": 32, "1.5 eV": 29, "2 eV": 16, "3 eV": 9.6, "5 eV": 7.6}, "plasmonic_quality_−ε1/ε2_at_633_nm": 0.42, "colour_CIELAB": {"L*": 79, "a*": 1, "b*": 12, "C*": 12}, "sunlight_absorbed_by_an_opaque_piece_percent": 40, "daylight_through_a_10_nm_film_percent": 31, "width_of_hyperbolic_range_eV": 0.0, "absorption_of_a_small_sphere_in_water_um2_per_um3": {"400 to 700 nm": 22, "700 to 1350 nm": 4.8}, "mean_interband_ε2_from_800_to_2500_nm": 35}, "structure": {"cell": {"a": 4.229, "c": 19.833}, "sites": [["Fe", "3a", 0, 0, 0], ["Ir", "6c", 0, 0, 0.2565], ["Al", "6c", 0, 0, 0.1298], ["Al", "6c", 0, 0, 0.3878]], "relaxed_in": "r²SCAN", "starting_structure": "a calculated one from the Alexandria database"}, "ground_state": {"method": "r²SCAN", "program": "dft", "energy_above_hull_meV_per_atom": 23, "magnetic_order": "ferromagnetic"}, "notes_on_the_results": {"notes": ["The free electrons' plasma energy is 4.63 eV (5.4 across c and 2.3 along c). The plasmon is given for light polarised across c, where the crystal conducts best. That polarisation's ε₁ first rises through zero at 3.08 eV, but with an ε₂ of 8.6 that is too damped to count as a plasmon. The lowest zero that is sharp, or has little loss, is the plasmon at 20.24 eV.", "Up to 8 eV, the mean ε₂ of the transitions between bands has local peaks of 43 at 0.6 eV and 36 at 1.4 eV. For light polarised across c, the ε₂ of the transitions between bands is already over 1 at 0.3 eV, the lowest energy that is looked at, so no onset is given. A clear window, in which it stays under 1 just above the plasmon, is looked for only where the plasmon lies under 5 eV.", "At 633 nm, depending on the polarisation, it reflects 63% across c and 59% along c, a contrast of 4 points.", "The absorption of a small sphere of it in water has no strong, clear peak between 0.5 and 5 eV, but rises to 46 μm² per μm³ by 5 eV. The sphere's plasmon needs ε₁ near −3.5 and a small ε₂.", "From 0.3 eV, the lowest energy that is looked at, to 0.91 eV, ε₁ is negative for one polarisation and positive for another, and that is the widest of several such stretches. But to count as hyperbolic it has to be larger in size than ε₂ in both, and no such range is 0.05 eV wide. Within that stretch it comes nearest at 0.40 eV, where ε is −130 + 78i across c and 38 + 59i along c."]}, "run_times": {"this_property": ["r²SCAN single point with independent-particle optics (7 atoms, 864 k-points, 80 bands, k·p interpolation between the k-points, spin-polarised): 87 s on 4 vCPUs (AMD EPYC)."]}}